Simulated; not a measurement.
{"formula": "ZnCr2O4", "space_group": "Fd-3m", "property": "relaxed structure and ground state", "method": {"name": "revPBE", "program": "dft", "in_general": "The crystal is relaxed with density functional theory in a plane-wave PAW code, using revPBE, a GGA functional, with spin. DFT starts from a learned potential's guess (PET-MAD or PET-OMat) where that lies near the starting structure, and from the starting structure too where the guess goes far. A few collinear magnetic orders are tried wherever a moment survives, and the relaxation keeps the starting symmetry unless such an order lowers it. All this is at 0 K, for perfectly ordered crystals, without zero-point energy, spin–orbit coupling, a Hubbard U or long-range dispersion forces."}, "structure": {"origin_choice": 2, "cell": {"a": 8.445}, "sites": [["Zn", "8a", 0.125, 0.125, 0.125], ["Cr", "16d", 0.5, 0.5, 0.5], ["O", "32e", 0.2618, 0.2618, 0.2618]], "relaxed_in": "revPBE", "starting_structure": "a measured one from the Crystallography Open Database", "before_relaxation": {"space_group": "Fd-3m", "origin_choice": 2, "cell": {"a": 8.329}, "sites": [["Zn", "8a", 0.125, 0.125, 0.125], ["Cr", "16d", 0.5, 0.5, 0.5], ["O", "32e", 0.2666, 0.2666, 0.2666]]}}, "values": {"volume_Å3_per_atom": 10.75, "density_g_per_cm3": 5.15, "formation_energy_eV_per_atom": -1.749, "band_gap_eV": 1.66, "least_direct_gap_eV": 1.66, "magnetic_order": "antiferromagnetic", "net_spin_moment_μB_per_formula_unit": 0.0, "largest_atomic_spin_moment_μB": 2.38}, "measured": ["Measured at 298 K: a = 8.329 Å (Levy, American Mineralogist, 2005; COD 9003703). The relaxed volume is 4.2% larger. In the measured cell, the relaxed fractional coordinates put every atom within 0.07 Å of its measured place."], "notes_on_the_results": {"notes": ["Relaxed ZnCr₂O₄: space group Fd-3m, 14 atoms in the primitive cell, 10.75 Å³ per atom, 5.15 g/cm³", "Neighbours: Zn has 4 O at 2.00 Å [ZnO₄ tetrahedron]. Cr has 6 O at 2.02 Å [CrO₆ octahedron, angles 84 to 96°]. O has 1 Zn at 2.00 Å and 3 Cr at 2.02 Å. The shortest Cr–Cr distance is 2.99 Å, Zn–Cr 3.50 Å and Zn–Zn 3.66 Å.", "Formation energy: −1.749 eV per atom, from hcp Zn (space group P6_3/mmc), antiferromagnetic bcc Cr (space group Im-3m) and O₂ molecules.", "Magnetism: antiferromagnetic, with no net moment. Spins are opposed in 2/3 of the Cr–Cr pairs at 2.99 Å. The spins form (210) layers 0.9 Å apart, two up and two down. The moments within atomic spheres, whose radii are about 0.4 of each atom's shortest bond and so grow with it, are Cr ±2.38 μB.", "This is the lowest state found from six collinear starts. On the structure relaxed from parallel spins, rougher runs with fewer k-points give the states these energies in meV per Cr, by the share of Cr–Cr pairs that are opposed: this order (2/3 at 3.00 Å and 1/3 at 5.19 Å), −45; 2/3 at 3.00 Å and 2/3 at 5.19 Å, −41; half at 3.00 Å and half at 5.19 Å, −31; 1/3 at 3.00 Å and 2/3 at 5.19 Å, −24; parallel, 0. With each relaxed and with the full k-points, this state lies 51 meV per Cr below parallel spins. The list leaves out the state without moments, which lies at +1457.", "This order strains the crystal by up to 0.4% and shifts atoms by up to 0.02 Å, which is averaged out in the structure above.", "Band gap (revPBE): 1.66 eV, direct. That is in the zone of the magnetic cell, which is twice as large as the crystal's primitive cell and folds its bands."]}, "run_times": {"this_calculation": ["revPBE single point, 9 runs: from 2 s (14 atoms, 4×4×4 k-mesh, light settings) to 52 s (28 atoms, 32 k-points, spin-polarised, light settings) on 4 vCPUs (Intel Xeon), summing to 1.9 min.", "revPBE single point (28 atoms, 150 k-points, spin-polarised): 66 s on 16 vCPUs (Intel Xeon).", "revPBE relaxation (14 atoms, 4×4×4 k-mesh, spin-polarised, 5 steps): 17 s on 4 vCPUs (Intel Xeon).", "revPBE relaxation, 2 runs (28 atoms, 36 k-points, spin-polarised, 5 steps): 50 s each on 16 vCPUs (Intel Xeon).", "revPBE single point with band energies, 3 runs (28 atoms, 150 k-points, spin-polarised): from 51 s (bands at 19 k-points) to 2.7 min (bands at 65 k-points) on 16 vCPUs (Intel Xeon), summing to 4.7 min.", "Together these used 2.1 vCPU-hours."]}}